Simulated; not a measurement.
{"formula": "Ba2Pt2In", "space_group": "Immm", "property": "magnetic ground state among collinear orders", "method": {"name": "r²SCAN", "program": "dft", "known_error": "On metals with no moment on V to Ni or in an f shell in our tests, it told rightly whether a magnet has a net moment or is an antiferromagnet in 4 of 7, gave moments to 7 of 18 that have no magnetic order, and made weak magnets' moments several times too large. Its competing phases and elements may have used any of our builds. Put on one zero, their energies agreed within 0.13 meV per atom in nine of ten, but about one magnetic run in fifty ended in another state."}, "notes": ["The moments are spins alone, and a site's is that within a sphere whose radius is about 0.4 of its atom's shortest bond.", "The values leave out spin–orbit coupling."], "caution": "Some of these results are doubtful; see the notes after them.", "values": {"magnetic_order": "ferromagnetic", "kind_of_order_is_decided_in_this_method": false, "net_moment_μB_per_formula_unit": 0.41, "magnetisation_T": 0.034, "site_moments_μB": {"Pt": 0.05, "In": 0.05}, "spin_polarisation_at_fermi_level_percent": -8, "list_of_orders": [{"order": "parallel spins", "energy_meV_per_magnetic_atom": 0}, {"order": "no moments", "energy_meV_per_magnetic_atom": 3.4}]}, "structure": {"cell": {"a": 4.594, "b": 6.022, "c": 10.034}, "sites": [["Ba", "4i", 0, 0, 0.3024], ["Pt", "4g", 0, 0.2662, 0], ["In", "2b", 0, 0.5, 0.5]], "relaxed_in": "r²SCAN", "starting_structure": "a calculated one from the Alexandria database"}, "ground_state": {"method": "r²SCAN", "program": "dft", "energy_above_hull_meV_per_atom": 63}, "notes_on_the_results": {"notes": ["By their coarse meshes of k-points, the list's energies can be several meV off.", "The polarisation is averaged over about 0.1 eV, and is negative since it favours the minority spin.", "Another structure of this formula, one built by analogy with a form of Sr₂Pt₂In, in space group C2/c, lies 57 meV per atom below the crystal.", "The magnetic order is undecided, since the lowest states are too close to rank with confidence. One of them has no moments, and the values are for another. DFT often gives a metal weak moments that the real one lacks, so this one's may not be real.", "This is the lowest state found from seven collinear starts. The list's distances and energies, per Pt, are from rougher runs with fewer k-points, on the structure relaxed from parallel spins. With the two compared states relaxed and with the full k-points, the best other state lies 1.0 meV per Pt higher. Most of the moment lies outside the spheres of the atoms that count as magnetic, so these energies aren't couplings between those atoms' spins.", "Its states at the Fermi level have no value with spin–orbit coupling, since the ground state and the further runs with it and without it don't all have the same net moment, which may or may not be the coupling's doing."]}}